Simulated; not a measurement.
{"formula": "Rb5CuO2Te", "space_group": "P4/mmm", "property": "relaxed structure and formation energy", "method": {"name": "r²SCAN+rVV10", "program": "dft"}, "notes": ["A learned potential took the relaxation's first steps, and DFT finished it. No distortion of lower symmetry was looked for, except any that an order of spins or orbitals brings, so the crystal may be unstable against one.", "The values with spin–orbit coupling rest on a further run, with no atom moved. All the others leave it out.", "The hull is built from a list of measured and predicted phases of these elements, in the same method. Most of those were relaxed by a learned potential and then loosely by DFT, which in a few left the potential's cell as it was.", "In our tests the cohesive energies of 22 transition metals missed by 0.4 eV per atom on average, and a compound carries its elements' errors in proportion.", "A label such as Rb1 counts that element's sites, in the structure's order.", "The formation energy is relative to bcc Rb, fcc Cu, O₂ molecules and trigonal Te.", "Our list of phases has no other structure of this formula, so none was compared.", "r²SCAN binds monovalent Cu in oxides too weakly against divalent Cu and the metal, by about 0.1 eV for each Cu atom in our test against measurement. So it makes Cu₂O unstable against CuO and Cu, though the real one is stable.", "r²SCAN+rVV10 puts Cu's and Ag's filled d levels too high, so such a compound's gap is typically 0.6 to 1.1 eV too narrow, and can close."], "values": {"formation_energy_eV_per_atom": -1.202, "energy_above_hull_meV_per_atom": 0, "cohesive_energy_eV_per_atom": 3.03, "band_gap_eV": 1.01, "gap_is_direct": false, "least_direct_gap_eV": 1.04, "density_g_per_cm3": 3.74, "volume_Å3_per_atom": 32.05, "magnetic_order": "none", "formation_energy_with_spin_orbit_eV_per_atom": -1.201, "band_gap_with_spin_orbit_eV": 0.98, "least_direct_gap_with_spin_orbit_eV": 1.01, "dimensions_of_bonding": 3, "is_polar": false, "nearest_neighbours_Å": {"Cu–O": 1.78, "Rb–O": 2.79, "Rb–Te": 3.74}, "neighbours": {"Rb1": "2 O at 2.79 Å (180° apart), 8 Rb at 3.74 Å and 4 Te at 3.97 Å [RbO₂Te₄ octahedron]", "Rb2": "2 O at 2.83 Å (167° apart), 2 Cu at 3.51 Å, 2 Rb at 3.74 Å and 2 Te at 3.74 Å", "Cu": "2 O at 1.78 Å (180° apart)", "O": "1 Cu at 1.78 Å and 5 Rb (1 at 2.79 and 4 at 2.83 Å) [OCuRb₅ octahedron, angles 83 to 97°]", "Te": "12 Rb (8 at 3.74 and 4 at 3.97 Å) [TeRb₁₂ cuboctahedron]"}, "lowest_mixture_of_other_formulas": [{"formula": "Rb3CuO2", "space_group": "P2_1/c", "share_of_atoms": 0.667, "formation_energy_eV_per_atom": -1.174, "structure_is_from": "the Materials Project"}, {"formula": "Rb2Te", "space_group": "Pnma", "share_of_atoms": 0.333, "formation_energy_eV_per_atom": -1.198, "structure_is_from": "the Materials Project"}], "energy_above_that_mixture_meV_per_atom": -20}, "structure": {"cell": {"a": 5.614, "c": 9.153}, "sites": [["Rb", "1a", 0, 0, 0], ["Rb", "4i", 0, 0.5, 0.2701], ["Cu", "1b", 0, 0, 0.5], ["O", "2g", 0, 0, 0.3052], ["Te", "1c", 0.5, 0.5, 0]], "relaxed_in": "r²SCAN+rVV10", "before_relaxation": {"source": "a calculated one from the Alexandria database", "space_group": "P4/mmm", "cell": {"a": 5.725, "c": 9.324}, "sites": [["Rb", "1a", 0, 0, 0], ["Rb", "4i", 0, 0.5, 0.2696], ["Cu", "1b", 0, 0, 0.5], ["O", "2g", 0, 0, 0.3055], ["Te", "1c", 0.5, 0.5, 0]]}}, "notes_on_the_results": {"notes": ["The relaxed crystal is itself among the listed phases, one from Alexandria.", "No moments survive from a start with parallel spins.", "The band gap is indirect, from Z to Γ. The least direct gap lies at Γ."], "on_the_method": {"known_error": "On compounds with a large volume per atom in our tests, it missed measured formation enthalpies by 0.06 eV per atom and volumes by 1.7% on average. Its competing phases and elements may have used any of our builds. Put on one zero, their energies agreed within 0.13 meV per atom in nine of ten, but about one magnetic run in fifty ended in another state."}}, "run_times": {"relaxation_and_ground_state": ["The learned potential PET-MAD, first guess at the structure, which DFT may not use (9 atoms): 11 s on 4 vCPUs (Intel Xeon).", "r²SCAN+rVV10 single point, 3 runs (9 atoms): from 7 s (36 k-points) to 11 s (128 k-points) on 4 vCPUs (AMD EPYC), summing to 27 s.", "r²SCAN+rVV10 relaxation (9 atoms, 64 k-points, 5 steps): 15 s on 4 vCPUs (AMD EPYC).", "r²SCAN+rVV10 single point with band energies, 2 runs (9 atoms, 36 k-points): 10 s (bands at 25 k-points) and 13 s (bands at 43 k-points) on 4 vCPUs (AMD EPYC).", "r²SCAN+rVV10+SOC single point with band energies (9 atoms, 36 k-points, bands at 10 k-points): 9 s on 16 vCPUs (AMD EPYC).", "Together these used 7.5 vCPU-minutes."]}}